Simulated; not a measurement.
{"formula": "AgZnIn3", "space_group": "P2_1/m", "property": "optical response and colour of a metal", "method": {"name": "r²SCAN", "program": "dft", "known_error": "In our tests on 21 metals, its reflectance near 633 nm missed the measured one by 4 percentage points in the median, but by 19 to 28 in copper, TiN and AuAl₂, and in an earlier test by 38 in VN."}, "notes": ["The spectrum is that of independent particles, without local fields or spin–orbit coupling. The free electrons' damping isn't calculated, but taken as 0.1 eV. The transitions between bands are smeared by 0.1 eV, and their lifetimes, which would smooth peaks and dips, are left out.", "A reflectance is a flat surface's at normal incidence, and the colour is that of its mirror reflection in daylight. They and ε are means over polarisations. The film is free-standing and has that mean ε, and the sunlight is AM1.5G. The sphere is far smaller than the wavelength, and a value for a range is a mean over photon energy.", "r²SCAN puts the filled d bands of Ag too high, so any transitions from them begin too low, in a true metal by some tenths of an eV.", "The lowest plasmon is taken as the first energy at which ε₁ rises through zero with an ε₂ under 2, or under 5 if that zero is sharp. The strongest peak of energy loss can lie far higher. Over 8 eV ε₁ often grazes zero, so the plasmon can be many eV wide, and another zero could have counted. Its energy hasn't been tested against measurement."], "caution": "The crystal's structure or ground state is in some doubt; see the notes after the results.", "values": {"unscreened_plasma_energy_of_free_electrons_eV": 7.08, "least_unscreened_plasma_energy_over_polarisations_eV": 5.94, "polarisation_of_plasmon_and_onset": "in the direction in which the crystal conducts best", "lowest_plasmon_eV": 10.72, "interband_onset_eV": null, "reflectance_percent": {"450 nm": 84, "550 nm": 84, "633 nm": 85, "650 nm": 85}, "permittivity_at_633_nm": {"ε1": -33, "ε2": 20}, "interband_ε2": {"0.5 eV": 171, "0.75 eV": 95, "1 eV": 63, "1.25 eV": 47, "1.5 eV": 34, "2 eV": 18, "3 eV": 6.2, "5 eV": 1.7}, "plasmonic_quality_−ε1/ε2_at_633_nm": 1.6, "colour_CIELAB": {"L*": 94, "a*": 0, "b*": 0, "C*": 0}, "sunlight_absorbed_by_an_opaque_piece_percent": 15, "daylight_through_a_10_nm_film_percent": 16, "width_of_hyperbolic_range_eV": 0.0, "absorption_of_a_small_sphere_in_water_um2_per_um3": {"400 to 700 nm": 6.1, "700 to 1350 nm": 1.6}, "mean_interband_ε2_from_800_to_2500_nm": 74}, "structure": {"cell": {"a": 3.216, "b": 10.245, "c": 6.95, "beta": 98}, "sites": [["Ag", "2e", 0.127, 0.25, 0.0686], ["Zn", "2e", 0.5081, 0.25, 0.7619], ["In", "2e", 0.7936, 0.25, 0.4184], ["In", "4f", -0.0161, 0.5164, 0.2342]], "relaxed_in": "r²SCAN", "starting_structure": "a calculated one from the Alexandria database"}, "ground_state": {"method": "r²SCAN", "program": "dft", "energy_above_hull_meV_per_atom": 104, "magnetic_order": "none"}, "notes_on_the_results": {"notes": ["The free electrons' plasma energy is 7.08 eV (8.2 along b, 6.9 along a and 5.9 perpendicular to the ab plane). The plasmon is given for light polarised in the direction in which the crystal conducts best. With the transitions between bands, the lowest plasmon lies at 10.72 eV, where that polarisation's ε₁ rises through zero and ε₂, with the free electrons' part, is 0.52.", "For light polarised in the direction in which the crystal conducts best, the ε₂ of the transitions between bands is already over 1 at 0.3 eV, the lowest energy that is looked at, so no onset is given. A clear window, in which it stays under 1 just above the plasmon, is looked for only where the plasmon lies under 5 eV.", "At 633 nm, by axis, ε is −37 + 13i along b, −35 + 20i at 5° from a and −26 + 26i nearly perpendicular to the ab plane. Depending on the polarisation, the reflectance runs from 79 to 90%, a contrast of 11 points.", "The absorption of a small sphere of it in water has no strong, clear peak between 0.5 and 5 eV, but rises to 238 μm² per μm³ by 5 eV. The sphere's plasmon needs ε₁ near −3.5 and a small ε₂.", "The remaining notes are on the crystal's structure and ground state.", "Started from a learned potential's guess instead, DFT relaxes the crystal into another form, with space group P2_1/m and 23.13 Å³ per atom, which is 12 meV per atom lower, and which the energy above the hull doesn't count."]}, "run_times": {"this_property": ["r²SCAN single point with independent-particle optics (10 atoms, 270 k-points, 135-point k-mesh for the optics, 136 bands, k·p interpolation between the k-points): 93 s on 16 vCPUs (Intel Xeon)."]}}